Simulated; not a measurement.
{"formula": "VB3", "space_group": "R-3m", "property": "relaxed structure and formation energy", "method": {"name": "r²SCAN", "program": "dft", "known_error": "On alloys and other crystals with few anions or none in our tests, it missed measured formation enthalpies by 0.05 eV per atom and volumes by 1.5% on average. Its competing phases and elements may have used one too. Put on one zero, their energies agreed within 0.13 meV per atom in nine of ten, but about one magnetic run in fifty ended in another state."}, "notes": ["A learned potential took the relaxation's first steps, and DFT finished it. No distortion of lower symmetry was looked for, except any that an order of spins or orbitals brings, so the crystal may be unstable against one.", "The hull is built from a list of measured and predicted phases of these elements, in the same method. Most of those were relaxed by a learned potential and then loosely by DFT, which in a few left the potential's cell as it was.", "In our tests the cohesive energies of 22 transition metals missed by 0.4 eV per atom on average, and a compound carries its elements' errors in proportion.", "The states at the Fermi level are averaged over about 0.1 eV.", "A label such as B1 counts that element's sites, in the structure's order.", "The formation energy is relative to bcc V and α-rhombohedral B."], "structure": {"cell": {"a": 2.934, "c": 24.955}, "sites": [["V", "6c", 0, 0, 0.0603], ["B", "6c", 0, 0, 0.1461], ["B", "6c", 0, 0, 0.215], ["B", "6c", 0, 0, 0.334]], "relaxed_in": "r²SCAN", "before_relaxation": {"source": "a calculated one from the Open Quantum Materials Database", "space_group": "R-3m", "cell": {"a": 2.934, "c": 25.058}, "sites": [["V", "6c", 0, 0, 0.0605], ["B", "6c", 0, 0, 0.1461], ["B", "6c", 0, 0, 0.2148], ["B", "6c", 0, 0, 0.3339]]}}, "values": {"formation_energy_eV_per_atom": -0.529, "energy_above_hull_meV_per_atom": 51, "cohesive_energy_eV_per_atom": 6.34, "band_gap_eV": 0.0, "states_at_fermi_level_per_eV_per_atom": 0.13, "unenhanced_sommerfeld_coefficient_mJ_per_K2_per_mol_of_atoms": 0.3, "density_g_per_cm3": 4.46, "volume_Å3_per_atom": 7.75, "magnetic_order": "none", "dimensions_of_bonding": 3, "is_polar": false, "nearest_neighbours_Å": {"B–B": 1.69, "V–B": 2.14}, "neighbours": {"V": "10 B at 2.14 to 2.28 Å and 7 V (6 at 2.93 and 1 at 3.01 Å)", "B1": "7 B (1 at 1.72, 3 at 1.83 and 3 at 1.98 Å) and 1 V at 2.14 Å", "B2": "4 B (1 at 1.72 and 3 at 1.83 Å) and 3 V at 2.23 Å", "B3": "3 B at 1.69 Å and 6 V (3 at 2.25 and 3 at 2.28 Å)"}, "lowest_mixture_of_other_formulas": [{"formula": "VB2", "space_group": "P6/mmm", "share_of_atoms": 0.75, "formation_energy_eV_per_atom": -0.774, "structure_is_from": "the Materials Project"}, {"formula": "B", "share_of_atoms": 0.25}], "energy_above_that_mixture_meV_per_atom": 51}, "notes_on_the_results": {"notes": ["Another structure of this formula, one from OQMD in space group C2/m, lies 16 meV per atom below the crystal. That structure has a formation energy of −0.545 eV per atom and 7.7 Å³ per atom, and is listed with 8 atoms in its primitive cell. On its own mesh of k-points, that structure's gap is zero in r²SCAN.", "No lower state came from starting with parallel spins.", "It has no gap, as the valence and conduction bands overlap, by at least 0.52 eV."]}, "run_times": {"relaxation_and_ground_state": ["The learned potential PET-OMat, first guess at the structure, which DFT may not use (8 atoms): 8 s on 4 vCPUs (AMD EPYC).", "r²SCAN single point, 5 runs (8 atoms): from 6 s (169 k-points, spin-polarised) to 9 s (1,568 k-points) on 4 vCPUs (AMD EPYC), summing to 38 s.", "r²SCAN relaxation (8 atoms, 722 k-points, 6 steps): 11 s on 4 vCPUs (AMD EPYC).", "r²SCAN single point with band energies, 2 runs (8 atoms, 784 k-points): 8 s (bands at 14 k-points) and 13 s (bands at 338 k-points) on 4 vCPUs (AMD EPYC).", "r²SCAN single point with band energies (8 atoms, 784 k-points, bands at 1,141 k-points): 12 s on 16 vCPUs (AMD EPYC).", "Together these used 8.4 vCPU-minutes."]}}